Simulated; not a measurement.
{"formula": "Rb2Si2S5", "space_group": "C2/c", "property": "refractive index and optical absorption", "method": {"name": "r²SCAN+rVV10 by independent particles, moved to HSE06's gap, without excitons, local fields, phonons or spin–orbit coupling", "program": "dft", "known_error": "In our tests on 54 crystals with direct gaps over 1.2 eV, it missed the refractive index measured below the gap by 3% on average, while Abbe numbers were about a quarter too high, and absorption near the edge was often only half the measured."}, "notes": ["The remaining notes are on the crystal's structure and ground state.", "The gap in r²SCAN+rVV10 is typically 20 to 30% too narrow, by our tests."], "structure": {"cell": {"a": 15.058, "b": 15.126, "c": 9.01, "beta": 106.72}, "sites": [["Rb", "8f", 0.1345, 0.071, 0.1381], ["Rb", "8f", 0.1547, 0.3635, 0.3743], ["Si", "8f", 0.0646, 0.2054, 0.6181], ["Si", "8f", 0.1057, 0.3718, 0.9005], ["S", "4e", 0, 0.5464, 0.25], ["S", "4e", 0, 0.8797, 0.25], ["S", "8f", 0.0423, 0.2856, 0.0324], ["S", "8f", 0.117, 0.1298, 0.4764], ["S", "8f", 0.1699, 0.2876, 0.7649], ["S", "8f", 0.2046, 0.4454, 0.0505]], "relaxed_in": "r²SCAN+rVV10", "starting_structure": "a calculated one from the Materials Cloud three-dimensional crystals database, as copied in the data set Massive Atomic Diversity"}, "values": {"refractive_index_at_long_wavelengths": 1.98, "electronic_permittivity": 3.93, "refractive_index_at_589_nm": 2.04, "refractive_index_at_589_nm_by_polarisation": {"at 33° from a": 2.03, "along b": 2.04, "at 50° from c": 2.05}, "birefringence_at_long_wavelengths": 0.013, "birefringence_at_589_nm": 0.015, "abbe_number": 24, "onset_of_direct_absorption_at_1_per_μm_eV": 4.64, "onset_above_band_gap_eV": 0.26, "onset_of_direct_absorption_at_10_per_μm_eV": 5.03, "direct_absorption_at_589_nm_per_μm": 0, "efficiency_of_an_ideal_solar_cell_0.5_μm_thick_by_direct_absorption_percent": 0.0}, "ground_state": {"method": "r²SCAN+rVV10", "program": "dft", "energy_above_hull_meV_per_atom": 0, "magnetic_order": "none"}, "notes_on_the_results": {"notes": ["Every transition is moved up by 0.66 eV, which makes the least direct gap 4.38 eV, as in HSE06. That is also its band gap.", "The transition across r²SCAN+rVV10's least direct gap, at Γ, is weak: its Kane energy 2|p|²/m is 0.03 eV, as a mean over polarisations. The first transition at that point whose mean Kane energy is 1 eV or more lies 0.72 eV higher.", "Some polarisation reaches 1 per μm at 4.62 eV, and at 4.70 eV all of them do, a spread of 0.08 eV. The first polarisation lies along a and the last nearly perpendicular to the ab plane, 84° apart.", "Up to 11 eV, the mean ε₂, smoothed, has peaks of 4.8 at 6.2 eV, 7.4 at 7.2 eV, 6.3 at 8.6 eV and 6.1 at 9.6 eV.", "The onsets share the error of HSE06's gap. In our tests on crystals other than halides to which it gave 4 to 6 eV, HSE06 missed 14 measured band gaps by 0.4 eV on average, nearly always too narrow, and 28 edges of absorption by as much, either way."]}, "run_times": {"this_property": ["HSE06 single point with band energies (36 atoms, 9 k-points, bands at 5 k-points): 39 s on 32 vCPUs (AMD EPYC).", "r²SCAN+rVV10 single point with independent-particle optics, 2 runs (36 atoms, 24 k-points): 36 s (1 k-point for the optics, 86 empty bands) and 11 min (175 empty bands) on 16 vCPUs (AMD EPYC).", "Together these used 3.4 vCPU-hours."]}}